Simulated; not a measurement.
{"formula": "LaPdCuAl5", "space_group": "Imm2", "property": "optical response and colour of a metal", "method": {"name": "r²SCAN", "program": "dft", "known_error": "In our tests on 21 metals, its reflectance near 633 nm missed the measured one by 4 percentage points in the median, but by 19 to 28 in copper, TiN and AuAl₂, and in an earlier test by 38 in VN."}, "notes": ["The spectrum is that of independent particles, without local fields or spin–orbit coupling. The free electrons' damping isn't calculated, but taken as 0.1 eV. The transitions between bands are smeared by 0.1 eV, and their lifetimes, which would smooth peaks and dips, are left out.", "A reflectance is a flat surface's at normal incidence, and the colour is that of its mirror reflection in daylight. They and ε are means over polarisations. The film is free-standing and has that mean ε, and the sunlight is AM1.5G. The sphere is far smaller than the wavelength, and a value for a range is a mean over photon energy.", "r²SCAN misplaces the f levels of La, so the transitions from or to them are unreliable.", "The lowest plasmon is taken as the first energy at which ε₁ rises through zero with an ε₂ under 2, or under 5 if that zero is sharp. The strongest peak of energy loss can lie far higher. Over 8 eV ε₁ often grazes zero, so the plasmon can be many eV wide, and another zero could have counted. Its energy hasn't been tested against measurement."], "values": {"unscreened_plasma_energy_of_free_electrons_eV": 4.48, "least_unscreened_plasma_energy_over_polarisations_eV": 4.03, "polarisation_of_plasmon_and_onset": "along a", "lowest_plasmon_eV": 14.41, "interband_onset_eV": null, "reflectance_percent": {"450 nm": 60, "550 nm": 62, "633 nm": 60, "650 nm": 60}, "permittivity_at_633_nm": {"ε1": 1.1, "ε2": 31}, "interband_ε2": {"0.5 eV": 45, "0.75 eV": 27, "1 eV": 26, "1.25 eV": 24, "1.5 eV": 28, "2 eV": 30, "3 eV": 16, "5 eV": 7.4}, "colour_CIELAB": {"L*": 83, "a*": -2, "b*": 1, "C*": 3}, "sunlight_absorbed_by_an_opaque_piece_percent": 40, "daylight_through_a_10_nm_film_percent": 15, "width_of_hyperbolic_range_eV": 0.0, "absorption_of_a_small_sphere_in_water_um2_per_um3": {"400 to 700 nm": 12, "700 to 1350 nm": 4.6}, "mean_interband_ε2_from_800_to_2500_nm": 28}, "structure": {"cell": {"a": 4.089, "b": 7.204, "c": 9.81}, "sites": [["La", "2a", 0, 0, 0], ["Pd", "2b", 0, 0.5, 0.2335], ["Cu", "2b", 0, 0.5, 0.7486], ["Al", "2b", 0, 0.5, 0.9887], ["Al", "4d", 0, 0.1865, 0.3425], ["Al", "4d", 0, 0.1884, 0.6459]], "relaxed_in": "r²SCAN", "starting_structure": "a calculated one from the Open Quantum Materials Database"}, "ground_state": {"method": "r²SCAN", "program": "dft", "energy_above_hull_meV_per_atom": 0, "magnetic_order": "none"}, "notes_on_the_results": {"notes": ["The free electrons' plasma energy is 4.48 eV (5.0 along a, 4.0 along b and 4.4 along c). The plasmon is given for light polarised along a, where the crystal conducts best. That polarisation's ε₁ first rises through zero at 1.23 eV, but with an ε₂ of 19 that is too damped to count as a plasmon. The lowest zero that is sharp, or has little loss, is the plasmon at 14.41 eV.", "Up to 8 eV, the mean ε₂ of the transitions between bands has a local peak of 32 at 1.8 eV. For light polarised along a, the ε₂ of the transitions between bands is already over 1 at 0.3 eV, the lowest energy that is looked at, so no onset is given. A clear window, in which it stays under 1 just above the plasmon, is looked for only where the plasmon lies under 5 eV.", "At 633 nm, by axis, ε is 4.1 + 30i along a, 0.02 + 31i along b and −0.90 + 32i along c. Depending on the polarisation, it reflects 58% along a, 60% along b and 61% along c, a contrast of 3 points.", "The absorption of a small sphere of it in water has no strong, clear peak between 0.5 and 5 eV, but rises to 68 μm² per μm³ by 5 eV. The sphere's plasmon needs ε₁ near −3.5 and a small ε₂.", "From 0.84 eV to 1.23 eV, ε₁ is negative for one polarisation and positive for another, and that is the widest of several such stretches. But to count as hyperbolic it has to be larger in size than ε₂ in both, and no such range is 0.05 eV wide. Within that stretch it comes nearest at 1.07 eV, where ε is −8.5 + 22i along a, 9.8 + 25i along b and 0.35 + 35i along c."]}, "run_times": {"this_property": ["r²SCAN single point with independent-particle optics (8 atoms, 432 k-points, 60 empty bands, k·p interpolation between the k-points): 15 min on 4 vCPUs (AMD EPYC)."]}}